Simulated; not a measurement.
{"formula": "Sc2Zr3Fe2", "space_group": "C2/m", "property": "lattice thermal conductivity", "of": {"temperature_K": 300}, "method": {"name": "the phonons' Boltzmann equation with three-phonon, four-phonon and isotope scattering but none by electrons or spins, and wave-like tunnelling between branches, on forces from r²SCAN", "program": "The DFT code, phono3py 4.13 and FourPhonon 1.3, with our own scripts for the force constants", "known_error": "In our test on six metals, against the lattice's part in published calculations that have the electrons' scattering, three came within 15% and three were about 2 to 4 times too high, and four carbides and nitrides that we checked for their high values were 4 to 9 times too high."}, "notes": ["The crystal is taken as perfectly ordered, and any mixing of its elements on one kind of site, as in a solid solution, would usually lower the conductivity, and greatly if their masses differ widely.", "The conductivity is a mean over directions, for the perfect lattice as it is at 0 K, whether or not that survives to this temperature.", "The force constants were fitted to the forces in 206 randomly displaced supercells, without the long-range forces of Born charges, which need a gap.", "The forces are those of its antiferromagnetic order at 0 K. Heat that the spins carry is left out, and so is their scattering of phonons.", "In r²SCAN the crystal has no gap, or one of under 0.1 eV. Heat that electrons carry, which is most of a good metal's, is left out, and so is their scattering of phonons. In our test, InAs, InSb and black phosphorus, whose calculated gaps are under 0.1 eV, came within 13% of their measured conductivities. Cu, TiC and θ-TaN came within 15% of the lattice's part in published calculations that have that scattering, but W was 4 times as high. Al was about 2 to 3.5 times as high as published even without it.", "The strongest bonds set the cubic forces' share, which says little of a loosely held atom.", "The carriers' medians are weighted by the heat that each mode carries, and that of the free path needn't be the product of the other two. These medians follow whichever modes still carry the heat, so more scattering can raise them.", "Branches are counted from the lowest at each wavevector.", "The phonons' mesh has 1,330 wavevectors, and a listed mode's share of the heat is that of all its equivalent wavevectors together. The modes nearest Γ also stand for the longer waves that the mesh misses, so their shares, and those of the lowest frequencies, depend on the mesh.", "Tunnelling between branches is in the conductivity, and is left out of the shares of the heat and of the medians. Tunnelling isn't calculated again for any figure in grains, with one isotope or without four-phonon scattering.", "The grains' walls are taken to scatter every phonon.", "The heat capacity and the diffusivity too are the vibrations' alone.", "The supercells' electrons are smeared by 0.2 eV, which weakens any anomaly that comes from the Fermi surface.", "Wavevectors q are in the reciprocal axes of the conventional cell.", "The remaining notes are on the crystal's structure and ground state.", "r²SCAN puts the magnetic metals Cr, Fe and Co too low in energy beside many of their compounds, so one that has been made can seem unstable, most of all where that element is among its competing phases.", "r²SCAN can give a metal moments that are too large, or that the real one lacks, and can choose the wrong order."], "structure": {"cell": {"a": 11.112, "b": 3.378, "c": 8.289, "beta": 116.66}, "sites": [["Sc", "4i", 0.3424, 0, 0.1877], ["Zr", "2a", 0, 0, 0], ["Zr", "4i", 0.1162, 0, 0.4363], ["Fe", "4i", 0.3253, 0, 0.7609]], "relaxed_in": "r²SCAN", "starting_structure": "a calculated one from the Alexandria database"}, "values": {"conductivity_W_per_m_K": 5.6, "conductivity_by_axis_W_per_m_K": {"a": 4.7, "b": 6.7, "c": 5.2}, "principal_conductivities_W_per_m_K": [4.7, 5.3, 6.7], "isotopically_pure_conductivity_W_per_m_K": 5.7, "conductivity_in_100_nm_grains_W_per_m_K": 4.2, "lattice_thermal_diffusivity_mm2_per_s": 2.8, "isochoric_heat_capacity_MJ_per_m3_K": 1.98, "heat_carriers": {"median_free_path_nm": 15, "median_speed_km_per_s": 2.1, "median_lifetime_ps": 7.1, "percent_of_heat_capacity_that_carries_half_the_heat": 3.5}, "frequency_below_which_heat_is_carried_cm-1": {"50%": 70, "90%": 157}, "percent_of_heat_by_frequency_cm-1": {"0 to 20": 6, "20 to 40": 18, "40 to 60": 20, "60 to 80": 12, "80 to 100": 10, "100 to 120": 9, "120 to 140": 9, "140 to 160": 8, "160 to 180": 5, "over 180": 4}, "percent_of_heat_by_branch": {"1": 17, "2": 20, "3": 23, "4": 6, "5": 6, "6": 4, "7 to 21": 25}, "modes_that_carry_the_most_heat": [{"branch": 3, "at": "q = (0, 1/19, 0)", "equivalent_wavevectors": 2, "frequency_cm-1": 25, "speed_km_per_s": 4.8, "lifetime_ps": 66, "percent_of_heat": 1.9}, {"branch": 3, "at": "q = (1/5, 1/19, −1/7)", "equivalent_wavevectors": 4, "frequency_cm-1": 43, "speed_km_per_s": 4.7, "lifetime_ps": 28, "percent_of_heat": 1.6}, {"branch": 3, "at": "q = (1/5, 1/19, 0)", "equivalent_wavevectors": 4, "frequency_cm-1": 41, "speed_km_per_s": 4.7, "lifetime_ps": 26, "percent_of_heat": 1.5}, {"branch": 3, "at": "q = (1/5, 0, −1/7)", "equivalent_wavevectors": 2, "frequency_cm-1": 33, "speed_km_per_s": 4.7, "lifetime_ps": 41, "percent_of_heat": 1.5}, {"branch": 3, "at": "q = (0, 0, 1/7)", "equivalent_wavevectors": 2, "frequency_cm-1": 30, "speed_km_per_s": 4.6, "lifetime_ps": 42, "percent_of_heat": 1.4}, {"branch": 3, "at": "q = (1/5, 0, 0)", "equivalent_wavevectors": 2, "frequency_cm-1": 30, "speed_km_per_s": 4.3, "lifetime_ps": 44, "percent_of_heat": 1.4}, {"branch": 3, "at": "q = (0, 1/19, 1/7)", "equivalent_wavevectors": 4, "frequency_cm-1": 41, "speed_km_per_s": 4.7, "lifetime_ps": 24, "percent_of_heat": 1.3}, {"branch": 2, "at": "q = (0, 1/19, 0)", "equivalent_wavevectors": 2, "frequency_cm-1": 15, "speed_km_per_s": 3.0, "lifetime_ps": 85, "percent_of_heat": 0.9}], "heat_capacity_weighted_anharmonic_linewidth_percent_of_frequency": 0.86, "cubic_forces_at_classical_thermal_displacements_percent_of_harmonic": 15, "four_phonon_percent_of_heat_carrying_phonons_scattering": 3, "tunnelling_percent_of_conductivity": 3}, "ground_state": {"method": "r²SCAN", "program": "dft", "energy_above_hull_meV_per_atom": 109, "magnetic_order": "antiferromagnetic"}, "notes_on_the_results": {"notes": ["The direction of the lowest principal value lies 2° from a.", "The conductivity would be 3% higher without four-phonon scattering, and 1% lower in the relaxation-time approximation.", "Our own correction for the longest sound waves, which phono3py's mesh samples poorly, gives 8% of the conductivity.", "A separate calculation of its harmonic spectrum, by frozen waves, found no imaginary mode at its own wavevectors."]}, "run_times": {"this_property": ["Drawing of randomly displaced supercells: 2 s on 4 vCPUs (AMD EPYC).", "r²SCAN single point, 209 runs (spin-polarised): from 70 s (21 atoms, 45 k-points) to 17 min (35 atoms, 48 k-points) on 16 vCPUs, summing to 15 h.", "r²SCAN single point (35 atoms, 32 k-points, spin-polarised): 12 min on 32 vCPUs (AMD EPYC).", "r²SCAN single point, with its SCF unconverged (35 atoms, 32 k-points, spin-polarised): 15 min on 16 vCPUs (Intel Xeon).", "phono3py and FourPhonon, phonon Boltzmann transport with three-phonon scattering and randomly sampled four-phonon processes, after a fit of force constants to given forces (7 atoms, 1,330 three-phonon q-points): 6.2 min on 16 vCPUs (AMD EPYC).", "Together these used 249 vCPU-hours."]}}